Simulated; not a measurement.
{"formula": "ZnSnN2", "space_group": "Pna2_1", "property": "spin–orbit splittings at the band edges", "method": {"name": "r²SCAN with spin–orbit coupling", "program": "dft", "known_error": "In our tests on 11 semiconductors with no atom heavier than tellurium, r²SCAN's split-off energies were typically 5% under the measured ones (in Carrier and Wei, arXiv:cond-mat/0403409), while its gaps are usually too narrow, and its spin splittings have had only one test against measurement (Sakano et al., arXiv:1205.3005)."}, "notes": ["The bands, and so the gap, were made self-consistent with spin–orbit coupling, with no atom moved."], "caution": "Some of these results are doubtful; see the notes after them.", "structure": {"cell": {"a": 5.847, "b": 6.733, "c": 5.474}, "sites": [["Zn", "4a", 0.0827, 0.125, 0], ["Sn", "4a", 0.088, 0.6249, 0.0004], ["N", "4a", 0.08, 0.1243, 0.3749], ["N", "4a", 0.0825, 0.6256, 0.3795]], "relaxed_in": "r²SCAN", "starting_structure": "a calculated one from the Materials Project"}, "values": {"r²SCAN_gap_without_the_coupling_eV": 0.53, "r²SCAN_gap_with_the_coupling_eV": 0.53, "valence_top_at": "Γ", "conduction_bottom_at": "Γ", "valence_spin_splitting_meV": 0, "valence_spin_splitting_coefficient_α_eV_Å": 0.09, "conduction_spin_splitting_meV": 0, "conduction_spin_splitting_coefficient_α_eV_Å": "under 0.05"}, "ground_state": {"method": "r²SCAN", "program": "dft", "energy_above_hull_meV_per_atom": 0, "magnetic_order": "none"}, "notes_on_the_results": {"notes": ["r²SCAN's gap with the coupling, 0.53 eV, is well under HSE06's with spin–orbit coupling, 1.34, which can make the spin splittings many times too large.", "Without the coupling, the valence edge at Γ has three levels within 74 meV. With it, the second pair of levels there lies 40 meV lower than the first, and the third 77 meV lower. The closest fit to one threefold level has a split-off energy of 20 meV. That doesn't count as a value, since unrelated levels can fit so small an energy by chance.", "Without the coupling, the conduction edge isn't a threefold level that lies clear of the other bands, so it gets no split-off energy.", "Spins at the valence edge: the band's two branches lie within 1 meV of each other. Near Γ they part by 2αk, with a linear coefficient α of 0.09 eV Å along [0 1 0] and next to nothing across it. The spins keep mostly to one axis, along [1 0 0]. Their component along it makes up 99% of their squared length, with each direction of k weighted by its splitting squared. Rashba's pattern makes up 60% of the spins' squared length, with the same weights.", "Spins at the conduction edge: the band's two branches lie within 1 meV of each other. Near Γ they have no splitting that is linear in k, or one with a coefficient under 0.05 eV Å. The fit gives about 0.020, which is too small to be resolved here.", "The remaining notes are on the crystal's structure and ground state.", "At its size, the gap in r²SCAN is typically 20 to 40% too narrow, by our tests, and can be under half the real one."]}, "run_times": {"this_property": ["r²SCAN+SOC single point with band energies (16 atoms, 72 k-points, with a search for the band edges over many further k-points): 56 s on 16 vCPUs (AMD EPYC)."]}}